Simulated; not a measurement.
{"formula": "La4N2Se2S", "space_group": "C2/m", "property": "dielectric response", "method": {"name": "r²SCAN perturbation theory, at 0 K", "program": "dft", "known_error": "In our tests against measurements, in r²SCAN, electronic permittivities of main-group and closed-shell compounds were typically 4% too high (65 crystals), and static ones from 20 to 40 were 16% off (20, mostly measured at room temperature)."}, "notes": ["In our tests on crystals that have gaps under 1.5 eV and no Pb or Bi, the electronic permittivity was up to 40% off.", "The indices and the reflectance, at normal incidence, hold well below the gap and above the vibrations, and the polarisability is by Clausius and Mossotti's relation. A single permittivity is a mean over directions, and the single index and the reflectance follow from the mean electronic permittivity. The principal indices are listed lowest first, and the birefringence is their spread.", "Tensors have x along a and y in the plane of a and b, and a Born tensor is that of the atom at its site's listed position, with a row for each direction of the field. An element's sites are numbered in the structure's order.", "The listed frequencies are harmonic, at Γ and transverse, with each degenerate set given once. Stability away from Γ wasn't calculated.", "The remaining notes are on the crystal's structure and ground state.", "The gap in r²SCAN is typically 20 to 30% too narrow, by our tests."], "caution": "Some of these results are doubtful; see the notes after them.", "structure": {"cell": {"a": 15.572, "b": 4.08, "c": 7.435, "beta": 109.98}, "sites": [["La", "4i", 0.2131, 0, 0.1705], ["La", "4i", 0.4632, 0, 0.2432], ["N", "4i", 0.3277, 0, 0.0183], ["Se", "4i", 0.1275, 0, 0.5377], ["S", "2a", 0, 0, 0]], "relaxed_in": "r²SCAN", "starting_structure": "a calculated one from the Alexandria database"}, "values": {"static_permittivity": 22.1, "electronic_permittivity": 6.8, "ionic_permittivity": 15.3, "refractive_index": 2.61, "principal_refractive_indices": [2.541, 2.6, 2.683], "birefringence": 0.142, "reflectance_below_the_gap": 0.199, "electronic_polarisability_Å3_per_formula_unit": 34.9, "static_permittivity_tensor": [[23.0, 0, 3.1], [0, 24.0, 0], [3.1, 0, 19.2]], "electronic_permittivity_tensor": [[6.91, 0, 0.36], [0, 6.76, 0], [0.36, 0, 6.75]], "born_charges_e": [{"site": "La1", "mean": 4.01, "tensor": [[4.26, 0, 0.07], [0, 4.38, 0], [0.17, 0, 3.39]]}, {"site": "La2", "mean": 4.02, "tensor": [[4.02, 0, 0.59], [0, 3.69, 0], [0.6, 0, 4.36]]}, {"site": "N", "mean": -3.92, "tensor": [[-4.2, 0, -0.97], [0, -3.83, 0], [-1.02, 0, -3.72]]}, {"site": "Se", "mean": -2.73, "tensor": [[-2.66, 0, -0.05], [0, -2.8, 0], [-0.11, 0, -2.73]]}, {"site": "S", "mean": -2.77, "tensor": [[-2.82, 0, 0.71], [0, -2.88, 0], [0.71, 0, -2.61]]}], "infrared_active_frequencies_cm-1": [75, 76, 96, 98, 113, 173, 188, 238, 248, 322, 413, 498], "permittivity_that_each_adds": [2.15, 1.35, 1.27, 1.87, 2.64, 1.18, 0.12, 0.88, 0.78, 1.44, 0.64, 0.93], "other_optical_frequencies_cm-1": [76, 86, 88, 101, 108, 109, 131, 155, 193, 353, 369, 565], "highest_polar_longitudinal_frequency_cm-1": 599}, "ground_state": {"method": "r²SCAN", "program": "dft", "energy_above_hull_meV_per_atom": 21, "magnetic_order": "none"}, "notes_on_the_results": {"notes": ["The k-mesh may be coarse for the vibrations. It wasn't refined further, since a small error in their forces would change the static permittivity by under 4%.", "The least direct gap is only 1.19 eV in r²SCAN, whose gaps are usually too narrow, so the electronic permittivity and the figures that grow with it may be too large. In our tests r²SCAN's ε∞ was 7% above measurement in GaAs, but 29% in Cu₂O, whose band edge has d states.", "Of the 15.3 that the ions add to the mean permittivity, 2.64 comes from the vibration at 113 cm⁻¹ (kinetic energy 71% Se and 28% La), 2.15 from that at 75 cm⁻¹ (62% La and 37% Se) and 1.87 from that at 98 cm⁻¹ (56% La and 42% Se). The polar vibrations' mean frequency, weighted by what each adds and taken over inverse squares, is 110 cm⁻¹.", "The lowest optical vibration's kinetic energy is 62% La and 37% Se, and the highest one's 96% N.", "The structure's symmetry forbids piezoelectricity."]}, "run_times": {"this_property": ["r²SCAN DFPT Γ-point phonons, permittivity and Born charges with their ground state (9 atoms, 120 k-points, further k-points of its own for the field's response): 46 s on 16 vCPUs (AMD EPYC)."]}}